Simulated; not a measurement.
{"formula": "MgHgSi2As4", "space_group": "I-4", "property": "elastic stiffness", "method": {"name": "r²SCAN, from the stresses under strains of about 1% with the atoms relaxed, at 0 K", "program": "dft", "known_error": "In our tests of r²SCAN on semiconductors and insulators without moments, the bulk modulus was typically 6% from the measured one (167 crystals), and the shear modulus 4%, mostly too high (57)."}, "notes": ["The constants are the independent ones, in Voigt's notation, with x along a and y in the plane of a and b.", "The first three moduli are a polycrystal's, as Hill's means of Reuss's and Voigt's bounds, and they give the sound speeds and the Debye temperature. The hydrostatic bulk modulus is a single crystal's, in the limit of zero pressure. The minimum conductivity is Cahill's estimate of what vibrations alone would carry in the same solid fully disordered, at high temperature, and isn't the crystal's.", "An elastically stable crystal can still have unstable vibrations.", "The values leave out spin–orbit coupling."], "caution": "The crystal's structure or ground state is in some doubt; see the notes after the results.", "structure": {"cell": {"a": 5.901, "c": 10.878}, "sites": [["Mg", "2a", 0, 0, 0], ["Hg", "2c", 0, 0.5, 0.25], ["Si", "2b", 0, 0, 0.5], ["Si", "2d", 0, 0.5, 0.75], ["As", "8g", 0.2115, 0.2543, 0.6225]], "relaxed_in": "r²SCAN", "starting_structure": "a calculated one from the Open Quantum Materials Database"}, "values": {"bulk_modulus_GPa": 67.1, "shear_modulus_GPa": 33.5, "young_modulus_GPa": 86.2, "poisson_ratio": 0.29, "elastically_stable": true, "elastic_constants_GPa": {"C11": 102, "C12": 49.6, "C13": 53.6, "C33": 86.4, "C44": 45.9, "C66": 42.2, "C16": -1.8}, "density_g_per_cm3": 5.09, "hydrostatic_bulk_modulus_GPa": 67.0, "bulk_modulus_bounds_GPa": [67.0, 67.2], "shear_modulus_bounds_GPa": [31.3, 35.8], "universal_anisotropy_index": 0.72, "bulk_over_shear_modulus": 2.0, "young_moduli_along_x_y_z_GPa": [65.3, 65.3, 48.6], "linear_compressibilities_along_x_y_z_per_TPa": [4.44, 4.44, 6.07], "longitudinal_sound_speed_km_per_s": 4.69, "transverse_sound_speed_km_per_s": 2.57, "mean_sound_speed_km_per_s": 2.86, "debye_temperature_K": 297, "minimum_lattice_thermal_conductivity_W_per_m_K": 0.66}, "ground_state": {"method": "r²SCAN", "program": "dft", "energy_above_hull_meV_per_atom": 17, "magnetic_order": "none"}, "notes_on_the_results": {"notes": ["The remaining notes are on the crystal's structure and ground state.", "Without spin–orbit coupling, a narrow gap in r²SCAN of a compound of Sb, Te, Hg or Tl can be too wide as well as too narrow."]}, "run_times": {"this_property": ["r²SCAN relaxation in a fixed cell for the elastic constants, 2 runs (8 atoms, 5×5×5 k-mesh, 5 steps): 8 to 19 s each on 16 vCPUs (AMD EPYC).", "r²SCAN relaxation in a fixed cell for the elastic constants, 3 runs (8 atoms, 5×5×5 k-mesh): from 21 s (2 steps) to 2.2 min (5 steps) on 4 vCPUs (Intel Xeon), summing to 3.4 min.", "Together these used 21 vCPU-minutes."]}}